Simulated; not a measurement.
{"formula": "ZrMn6Ga6", "space_group": "Imm2", "property": "relaxed structure and formation energy", "method": {"name": "r²SCAN", "program": "dft", "known_error": "On magnetic metals in our tests, it missed measured formation enthalpies by 0.08 eV per atom and volumes by 2% on average. Its competing phases and elements may have used any of our builds. Put on one zero, their energies agreed within 0.13 meV per atom in nine of ten, but about one magnetic run in fifty ended in another state."}, "notes": ["A learned potential took the relaxation's first steps, and DFT finished it. No distortion of lower symmetry was looked for, except any that an order of spins or orbitals brings, so the crystal may be unstable against one.", "The hull is built from a list of measured and predicted phases of these elements, in the same method. Most of those were relaxed by a learned potential and then loosely by DFT, which in a few left the potential's cell as it was.", "In our tests the cohesive energies of 22 transition metals missed by 0.4 eV per atom on average, and a compound carries its elements' errors in proportion.", "The states at the Fermi level are averaged over about 0.1 eV.", "A label such as Mn1 counts that element's sites, in the structure's order.", "The formation energy is relative to ω-Zr (lower in r²SCAN than its usual form), antiferromagnetic δ-Mn (lower in r²SCAN than its usual form) and α-Ga.", "r²SCAN can give a metal moments that are too large, or that the real one lacks, and can choose the wrong order.", "r²SCAN's large moments on Mn made several metals' volumes over 5% too large in our tests."], "values": {"formation_energy_eV_per_atom": -0.267, "energy_above_hull_meV_per_atom": 43, "cohesive_energy_eV_per_atom": 3.5, "band_gap_eV": 0.0, "states_at_fermi_level_per_eV_per_atom": 0.4, "unenhanced_sommerfeld_coefficient_mJ_per_K2_per_mol_of_atoms": 0.94, "density_g_per_cm3": 7.1, "volume_Å3_per_atom": 15.1, "magnetic_order": "antiferromagnetic", "kind_of_order_is_decided_in_this_method": true, "net_moment_μB_per_formula_unit": 0.0, "dimensions_of_bonding": 3, "is_polar": true, "nearest_neighbours_Å": {"Mn–Mn": 2.51, "Mn–Ga": 2.56, "Zr–Ga": 2.9}, "neighbours": {"Zr": "8 Ga at 2.90 to 3.07 Å and 12 Mn at 3.29 to 3.39 Å", "Mn1": "4 Mn (2 at 2.51 and 2 at 2.65 Å), 6 Ga at 2.56 to 2.79 Å and 2 Zr at 3.31 and 3.36 Å [distorted icosahedron]", "Mn2": "4 Mn (1 at 2.51, 2 at 2.59 and 1 at 2.65 Å), 6 Ga at 2.60 to 2.74 Å and 2 Zr at 3.29 and 3.39 Å [distorted icosahedron]", "Ga1": "6 Mn at 2.63 to 2.79 Å, 5 Ga (1 at 2.70, 2 at 3.03 and 2 at 3.28 Å) and 1 Zr at 2.90 Å", "Ga2": "6 Mn (2 at 2.56 and 4 at 2.60 Å), 5 Ga at 2.92 to 3.28 Å and 2 Zr at 2.92 and 3.04 Å", "Ga3": "6 Mn (2 at 2.57, 2 at 2.62 and 2 at 2.64 Å), 5 Ga at 2.79 to 3.18 Å and 1 Zr at 3.07 Å"}, "lowest_mixture_of_other_formulas": [{"formula": "MnGa", "space_group": "P4/mmm", "share_of_atoms": 0.462, "formation_energy_eV_per_atom": -0.236, "structure_is_from": "the Materials Project"}, {"formula": "Mn3Ga", "space_group": "I4/mmm", "share_of_atoms": 0.308, "formation_energy_eV_per_atom": -0.172, "structure_is_from": "the Materials Project"}, {"formula": "ZrGa2", "space_group": "Imma", "share_of_atoms": 0.231, "formation_energy_eV_per_atom": -0.642, "structure_is_from": "our own calculations"}], "energy_above_that_mixture_meV_per_atom": 43}, "structure": {"cell": {"a": 8.488, "b": 8.919, "c": 5.186}, "sites": [["Zr", "2a", 0, 0, 0], ["Mn", "4c", 0.2468, 0, 0.4933], ["Mn", "8e", 0.2453, 0.2535, 0.228], ["Ga", "4c", 0.3412, 0, 0.0095], ["Ga", "4d", 0, 0.1648, 0.4872], ["Ga", "4d", 0, 0.3437, 0.9578]], "relaxed_in": "r²SCAN", "before_relaxation": {"source": "a calculated one from the Open Quantum Materials Database", "space_group": "Immm", "cell": {"a": 5.04, "b": 8.431, "c": 8.563}, "sites": [["Zr", "2a", 0, 0, 0], ["Mn", "4h", 0, 0.2574, 0.5], ["Mn", "8k", 0.25, 0.25, 0.25], ["Ga", "4g", 0, 0.332, 0], ["Ga", "4i", 0, 0, 0.3428], ["Ga", "4j", 0.5, 0, 0.1765]]}}, "notes_on_the_results": {"notes": ["The crystal's relaxation began in space group Immm with 13 atoms in the primitive cell, and didn't keep that symmetry.", "The ZrGa₂ in the mixture lies 26 meV per atom below a measured form, which is in space group Cmmm (COD 1522709).", "No other structure of this formula was found to lie lower."]}, "run_times": {"relaxation_and_ground_state": ["The learned potential PET-OMat, first guess at the structure, which DFT may not use (13 atoms): 9 s on 4 vCPUs (AMD EPYC).", "r²SCAN single point (13 atoms, 45 k-points, spin-polarised): 28 s on 4 vCPUs (AMD EPYC).", "r²SCAN single point (13 atoms, 256 k-points, spin-polarised, light settings): 25 s on 16 vCPUs (AMD EPYC).", "r²SCAN relaxation, 3 runs (spin-polarised): from 23 s (13 atoms, 256 k-points, 6 steps) to 61 s (26 atoms, 90 k-points, 8 steps) on 16 vCPUs (AMD EPYC), summing to 1.9 min.", "r²SCAN single point (13 atoms, 256 k-points, light settings): 17 s on 4 vCPUs (AMD EPYC).", "r²SCAN single point, 20 runs (spin-polarised): from 8 s (13 atoms, 256 k-points, light settings) to 45 s (26 atoms, 128 k-points, light settings) on 16 vCPUs, summing to 7.1 min.", "r²SCAN single point with band energies (26 atoms, 224 k-points, bands at 135 k-points, spin-polarised): 1.9 min on 16 vCPUs (AMD EPYC).", "Together these used 3.1 vCPU-hours."]}}